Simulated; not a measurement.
{"formula": "MnRhPdPt", "space_group": "Pmmm", "property": "plasma frequency and Fermi velocity", "method": {"name": "r²SCAN", "program": "The DFT code and BoltzTraP2 26.3.1", "known_error": "In our tests on 28 metals, its plasma frequencies missed the measured ones by 13% in the median and were mostly too high, most of all in the magnets Fe and FeSn, at 1.7 and 2.6 times the measured."}, "notes": ["BoltzTraP2 interpolated the bands from 1884 irreducible k-points. The sums over the Fermi surface are at 300 K, without spin–orbit coupling. The plasma frequency is Drude's, unscreened. All electrons are taken to have one mean free path λ, which isn't calculated. Correlations that make electrons heavier are left out.", "These are the figures of the magnetic order that is given, and can change much with that order.", "The remaining notes are on the crystal's structure and ground state.", "r²SCAN can give a metal moments that are too large, or that the real one lacks, and can choose the wrong order."], "structure": {"cell": {"a": 3.865, "b": 3.834, "c": 3.909}, "sites": [["Mn", "1a", 0, 0, 0], ["Rh", "1f", 0.5, 0.5, 0], ["Pd", "1d", 0.5, 0, 0.5], ["Pt", "1g", 0, 0.5, 0.5]], "relaxed_in": "r²SCAN", "starting_structure": "a calculated one from the Open Quantum Materials Database"}, "values": {"plasma_frequency_eV": 5.44, "rms_fermi_velocity_1e5_m_per_s": 4.46, "resistivity_times_mean_free_path_1e-16_ohm_m2": 7.97, "lowest_plasma_frequency_eV": 5.25, "highest_plasma_frequency_eV": 5.68, "resistivity_times_mean_free_path_along_best_axis_1e-16_ohm_m2": 7.66, "resistivity_times_mean_free_path_along_worst_axis_1e-16_ohm_m2": 8.23}, "ground_state": {"method": "r²SCAN", "program": "dft", "energy_above_hull_meV_per_atom": 56, "magnetic_order": "antiferromagnetic"}, "notes_on_the_results": {"notes": ["The plasma frequency is 5.68 eV along a, 5.39 along b and 5.25 along c, with a root mean square of 5.44. On their own k-mesh, these sums have 0.83 states per eV and atom at the Fermi level.", "The resistivity times λ is 7.66 × 10⁻¹⁶ Ω m² along a, 8.03 along c and 8.23 along b, with a harmonic mean of 7.97."]}, "run_times": {"this_property": ["r²SCAN single point with band energies, 11 runs (8 atoms, 800 k-points, spin-polarised): from 21 s (bands at 362 k-points) to 29 s (bands at 320 k-points) on 16 vCPUs (AMD EPYC), summing to 4.5 min.", "BoltzTraP2, band interpolation and Boltzmann transport, 4 runs (8 atoms): from 8 s (16 bands, 113 irreducible k-points) to 34 s (16 bands, 1,884 irreducible k-points) on 4 vCPUs (AMD EPYC), summing to 69 s.", "Together these used 77 vCPU-minutes."]}}